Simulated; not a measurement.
{"formula": "CaCuSn2", "space_group": "P2_1/m", "property": "orbital make-up of the electronic states", "method": {"name": "r²SCAN, with Löwdin's projections of the states", "program": "our DFT code", "known_error": "In our tests on 61 crystals, our DFT code and VASP agreed within 0.05 eV on a centre and 1 point on a share nine times in ten, but another choice of orbitals often changes a share by 10 to 60% of itself, and typically moves a centre by 0.1 eV, or by 0.3 for an early metal's d and 0.7 for a metal's p."}, "notes": ["Our DFT code projects the states on free atoms' orbitals, made orthogonal by Löwdin's method, and our own script averages over energy, so counts and shares are approximate.", "A shell's centre is the mean energy of the middle 80% of its filled states, over all its element's atoms, and its marks are the means around their 10% and 90% points. Its count includes its share of the bonds, so a formally empty shell has one too.", "Energies are from the Fermi level, and states are counted down to −12 eV, or −17 for Sn 5s and Sn 5p. A shell may have gaps between its marks, so its centre is a mean and needn't be a level. Weight in a distant band can pull a mark far out, and the centre too.", "Densities of states are of both spins, and are converged to about 5%, except beside narrow peaks and in dips. Those at the Fermi level are averaged over about 0.1 eV, so beside a steep edge they take in its tail.", "The rest of the states lies in shells that aren't named, such as most elements' outer s, or in no orbital, as between the atoms. Most metals' empty p shells aren't projected on, so their neighbours' counts and shares take in part of that weight.", "The empty d shell of Ca is projected on for the shares, and not for the counts.", "The d shell of Ca is wide enough to take in part of the neighbours' states, so its weight at the Fermi level can be too high.", "These states are calculated without spin–orbit coupling, which would split Sn 5p."], "values": {"filled_shells": {"Cu 3d": {"electrons_per_atom": 9.8, "centre_eV": -3.5, "lower_mark_eV": -4.1, "upper_mark_eV": -2.6}, "Sn 5s": {"electrons_per_atom": 1.5, "centre_eV": -7.66, "lower_mark_eV": -10.1, "upper_mark_eV": -2.7}, "Sn 5p": {"electrons_per_atom": 3.3, "centre_eV": -2.94, "lower_mark_eV": -6.9, "upper_mark_eV": -0.7}}, "states_at_the_fermi_level_per_eV_per_atom": 0.27, "mean_states_per_eV_per_atom_in_ranges_from_the_fermi_level": {"−1.5 to 0 eV": 0.41, "−0.3 to 0 eV": 0.27, "0 to 0.3 eV": 0.3, "0 to 1.5 eV": 0.32}, "shares_at_the_fermi_level_percent": {"Sn 5p": 53, "Ca 3d": 22, "Sn 5s": 9, "Cu 3d": 8, "the rest": 8}, "states_at_the_fermi_level_per_eV_per_atom_of_its_element": {"Ca 3d": 0.23, "Cu 3d": 0.085, "Sn 5s": 0.047, "Sn 5p": 0.28}}, "structure": {"cell": {"a": 4.434, "b": 4.451, "c": 9.931, "beta": 102.56}, "sites": [["Ca", "2e", 0.1138, 0.25, 0.2156], ["Cu", "2e", 0.3277, 0.25, 0.6541], ["Sn", "2e", 0.4436, 0.25, 0.9133], ["Sn", "2e", 0.7503, 0.25, 0.4977]], "relaxed_in": "r²SCAN", "starting_structure": "a calculated one from the Alexandria database"}, "ground_state": {"method": "r²SCAN", "program": "our DFT code", "energy_above_hull_meV_per_atom": 20, "magnetic_order": "none"}, "notes_on_the_results": {"notes": ["Within 1.5 eV of the Fermi level the density of states, per eV and atom and averaged over about 0.1 eV, is highest (0.63) at +1.45 eV. Within 1.5 eV of the Fermi level it is lowest (0.22) at +0.60 eV."]}, "run_times": {"this_property": ["Our DFT code, r²SCAN single point with density of states, 2 runs (8 atoms, 256 k-points, 1,575-point k-mesh for the density of states): 27 to 36 s each on 16 vCPUs.", "Of these, the runs added for the analysis of the shells (methods run: r²SCAN) used 9.6 vCPU-minutes.", "Of these, the runs added for the analysis of the Fermi level (methods run: r²SCAN) used 7.2 vCPU-minutes.", "A calculation may also rest on runs that weren't added for it."]}}